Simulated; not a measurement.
{"formula": "RhIrO4", "space_group": "Cmmm", "property": "Bader charges", "method": {"name": "r²SCAN, with Bader's analysis of the density", "program": "our DFT code", "known_error": "In our tests on over 100 crystals, our DFT code's and VASP's mean charges of an element differed by 0.01 e in the median, and by about 0.3 e at most, in perchlorates, where our DFT code's match a calculation with all the electrons."}, "notes": ["A Bader charge is not an oxidation state: in a salt it's usually smaller, and in an alloy it also counts how the atoms share the space.", "Our own script averages the atoms' charges, and gives any maximum of the density on a bond between two like atoms of a non-metal or metalloid to those atoms.", "Electrons between the atoms, as in an electride, count as an atom's unless the density has a maximum there.", "The values leave out spin–orbit coupling.", "The remaining notes are on the crystal's structure and ground state.", "Without a U, r²SCAN can turn an insulating oxide or halide with moments into a metal.", "r²SCAN can give a metal moments that are too large, or that the real one lacks, and can choose the wrong order."], "caution": "The crystal's structure or ground state is in some doubt; see the notes after the results.", "values": {"mean_charges_e": {"Rh": 1.61, "Ir": 1.97, "O": -0.9}, "mean_basin_volumes_Å3": {"Rh": 11.1, "Ir": 11.6, "O": 10.1}}, "structure": {"cell": {"a": 6.323, "b": 6.377, "c": 3.127}, "sites": [["Rh", "2a", 0, 0, 0], ["Ir", "2c", 0.5, 0, 0.5], ["O", "4h", 0.1956, 0, 0.5], ["O", "4i", 0, 0.31, 0]], "relaxed_in": "r²SCAN", "starting_structure": "a calculated one from the Open Quantum Materials Database"}, "ground_state": {"method": "r²SCAN", "program": "our DFT code", "energy_above_hull_meV_per_atom": 0, "magnetic_order": "antiferromagnetic", "kind_of_order_is_decided_in_this_method": false}, "notes_on_the_results": {"notes": ["The remaining notes are on the crystal's structure and ground state.", "The crystal's relaxation began in space group P2/m with 6 atoms in the primitive cell, and ended within 0.03 Å of the higher symmetry of space group Cmmm.", "The magnetic order is undecided, since the lowest states are too close to rank with confidence.", "Spin–orbit coupling takes the ground state's largest spin moment from 0.21 to 0.12 μB."]}, "run_times": {"this_property": ["Our DFT code, r²SCAN single point with Bader charges (12 atoms, 702 k-points, spin-polarised): 53 s on 16 vCPUs (Intel Xeon)."]}}